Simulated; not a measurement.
{"fragment": "Ta(CH3O)5", "formula": "TaC5H15O5", "face": "TaSi₂(10-12)", "about": "Part of a network of reactions for the thermal atomic layer deposition of TaSi2 on itself. The slab was cut from the crystal at rev-vdW-DF2's lattice (a = 4.800, c = 6.586 Å), and is 7.6 Å thick, with its lowest 52% of atoms held and Si outermost. In rev-vdW-DF2 it had the lowest surface energy of 24 endings of 6 low-index faces that aren't polar, each in its smallest cell, at chemical potentials midway between those of the film's equilibria with its two neighbouring solids. In rev-vdW-DF2's tests of this slab with Cl, CO and an adatom, a finer k-mesh than the energies' moved an energy of adsorption by up to 0.009 eV (0.6%), a wider cell (where the site was the same) by 0.01 eV (0.7%), and more held layers by 0.06 eV (3.8%), where the percentages are of those energies' mean size.", "method": "Plane-wave PAW DFT. rev-vdW-DF2 made the structures and vibrations, from starts that learned potentials proposed, and r²SCAN+rVV10, optB88-vdW and RPBE are single points on those structures. optB88-vdW is close kin to rev-vdW-DF2, so their agreement shows little, and RPBE has no dispersion, so it binds large fragments too weakly. A star marks what is adsorbed. Each fragment is alone in its cell on a clean face, where a film that grows is crowded and rough. Energies are electronic, with no zero-point energy unless they say so. The slab is Ta36Si80, with its lowest 60 atoms held, in a cell of 2.04 nm² by 25 Å, with a dipole correction. Its k-mesh is 2×2 shifted for structures and 2×2 shifted for energies, which are extrapolated from a Gaussian smearing of 0.2 eV. Each energy had a search for lower electronic states. rev-vdW-DF2's also tested for a magnet, and the other methods have spin only where it found one. Free molecules and solids were relaxed in rev-vdW-DF2 too, in cells and meshes of their own, and each method has one cutoff for them and the slab. Atoms count as bonded within 1.22 times the sum of their covalent radii plus 0.1 Å, and hollows of different stacking aren't told apart. Wavenumbers are with the slab held still, so by the reduced mass the stretch of a bond to one of its atoms is too low, by up to about half where that atom is much the lighter.", "search": "The learned potential PET-MAD relaxed 112 starts, which were made by bringing the free molecule down onto the face, and as that could put its centre on the slab, 72 more that were docked. It then tried 96 changes to the lowest. Another learned potential relaxed 144 more starts. DFT relaxed 4 of the proposed structures.", "known_errors": ["Against 9 binding energies of H, O and small molecules on Ru, Rh and Ir, derived from measurements, the mean absolute error was 0.33 eV (29% of the mean size) in rev-vdW-DF2, 0.49 (43%) in r²SCAN+rVV10, 0.33 (29%) in optB88-vdW and 0.29 (25%) in RPBE. In rev-vdW-DF2, all of them were too strong. RPBE's error is mostly that of NH₃ and two alkanes, which it binds too weakly or not at all. In rev-vdW-DF2, 7 differences between them of over 0.2 eV (0.61 on average) were 25% off, and 100% had the right sign. So rev-vdW-DF2 missed our pass mark (0.2 eV and 25%, with differences under 50% off and 85% right in sign). Trends between faces are barely tested. No measured case had a halogen, a precursor or a large ligand, or was on Mo or a compound.", "In all 26 whole reactions that were checked against tabulated enthalpies (of metal halides, carbonyls and RuO₄), all four methods put the way from the gaseous precursor to the film too far uphill, by a mean 1.6 to 1.9 eV a molecule (47% to 57% of the mean size). Their spread doesn't show this error, and how it's shared among the steps is unknown.", "A random 75 early fragments were searched again, about three times as hard and from another seed. In rev-vdW-DF2 that found a state over 0.1 eV lower (3% of a mean formation energy) in 6 of them, by at most 0.8 eV. The larger ones among them had had about 50 to 65 starts on PET-MAD, where later ones have 112."], "adsorption_energy_eV": {"reaction": "Ta(CH3O)5(g) → Ta(CH3O)5*", "rev-vdW-DF2": -1.74, "r²SCAN+rVV10": -2.05, "optB88-vdW": -1.78, "RPBE": 0.84, "range": "2.89 eV, 180% of their mean size (0.31 eV without RPBE)", "signs": "differ, but only by RPBE's"}, "formation_energy_eV": {"reaction": "Ta(solid) + 5 CH4(g) + 5 H2O(g) → Ta(CH3O)5* + 7.5 H2(g)", "rev-vdW-DF2": 0.27, "r²SCAN+rVV10": 0.36, "optB88-vdW": -0.3, "RPBE": 4.09, "range": "4.39 eV, 350% of their mean size (0.66 eV without RPBE)", "signs": "differ"}, "desorption": {"about": "Whole, by detailed balance with an ideal gas, assuming that every collision sticks with no barrier, on 15 sites a nm². It may react sooner. The adsorbate's atoms vibrate harmonically on a rigid slab, with imaginary modes and those under 50 cm⁻¹ raised to that, which understates the entropy of what is loosely bound.", "°C": [200, 300, 400], "rev-vdW-DF2_zero_point_change_on_adsorbing_eV": 0.06, "free_energy_of_adsorption_at_10_Pa_eV": {"rev-vdW-DF2": [0.03, 0.38, 0.73], "r²SCAN+rVV10": [-0.29, 0.07, 0.42], "optB88-vdW": [-0.02, 0.34, 0.69]}, "log10_rate_constant_per_s": {"rev-vdW-DF2": [3.9, 7.0, 9.1], "r²SCAN+rVV10": [0.6, 4.2, 6.7], "optB88-vdW": [3.4, 6.6, 8.7], "range": [3.3, 2.8, 2.4]}, "unbound_at_this_structure_or_too_weakly_bound_for_a_rate_in": ["RPBE"]}, "in_rev-vdW-DF2": {"bonded": "Ta to 3 Si and 2 Ta; O to 1 Si (×3); O to 1 Ta", "bonds_to_the_slab_Å": {"Ta1–Si(s)": [2.74, 3.05, 3.17], "Ta1–Ta(s)": [2.98, 3.28], "O6–Si(s)": [1.79], "O16–Si(s)": [1.78], "O21–Ta(s)": [2.18], "O26–Si(s)": [1.78]}, "own_bonds_Å": {"Ta1–O6": 2.24, "C2–O6": 1.45, "Ta1–O11": 1.92, "C7–O11": 1.4, "Ta1–O16": 2.2, "C12–O16": 1.45, "Ta1–O21": 2.03, "C17–O21": 1.43, "Ta1–O26": 2.26, "C22–O26": 1.44}, "bader_charge_e": -1.44, "bader_charges_e": {"Ta1": 2.11, "C2": 0.44, "O6": -1.32, "C7": 0.54, "O11": -1.12, "C12": 0.45, "O16": -1.33, "C17": 0.47, "O21": -1.17, "C22": 0.47, "O26": -1.33}, "work_function_eV": {"clean": 4.95, "with_it": 3.8}, "d_band_centre_of_the_bonded_atoms_when_clean_eV": 0.59, "largest_move_of_a_slab_atom_Å": 0.2, "wavenumbers_cm-1": "41 61 68 70 78 86 92 98 101 116 121 134 142 151 164 175 190 199 221 226 235 239 273 289 309 328 331 347 430 447 470 488 509 958 963 986 1000 1101 1111 1120 1123 1124 1129 1132 1137 1147 1148 1150 1402 1406 1408 1409 1416 1419 1420 1422 1427 1430 1432 1436 1438 1446 1447 2893 2907 2916 2919 2937 2950 2964 2985 2992 2995 3005 3014 3015 3029 3037", "poses_and_their_eV_above_it_on_the_structures_mesh": [["Ta to 3 Si and 2 Ta; O to 1 Si (×3); O to 1 Ta", 0.0], ["Ta to 3 Si and 2 Ta; O to 1 Si (×2); O to 1 Ta", 0.02], ["Ta to 2 Si and 2 Ta; O to 1 Ta; O to 1 Si (×3)", 0.08], ["Ta to 2 Si and 2 Ta; O to 1 Ta (×2); O to 1 Si (×2)", 0.09]], "structure_Å": "Ta1 0.00 0.00 1.10; C2 2.23 2.10 2.18; H3 3.22 2.53 1.97; H4 2.21 1.65 3.18; H5 1.47 2.90 2.11; O6 1.96 1.07 1.21; C7 0.00 0.04 4.39; H8 -0.85 -0.62 4.65; H9 0.92 -0.40 4.82; H10 -0.18 1.02 4.86; O11 0.12 0.18 3.00; C12 -2.52 1.28 2.80; H13 -3.48 1.77 2.56; H14 -1.79 2.04 3.09; H15 -2.66 0.55 3.61; O16 -2.06 0.59 1.61; C17 1.96 -2.07 2.18; H18 1.16 -2.16 2.92; H19 2.30 -3.08 1.89; H20 2.81 -1.50 2.59; O21 1.46 -1.40 1.01; C22 -1.89 -2.57 2.26; H23 -2.07 -3.63 2.03; H24 -2.84 -2.01 2.21; H25 -1.45 -2.48 3.27; O26 -0.96 -2.04 1.30; Ta(s) -1.15 -0.32 -1.64; Ta(s) 1.87 -1.51 -1.13; Si(s) -0.24 2.15 -0.59; Si(s) -0.69 -2.59 -0.37; Si(s) -2.87 0.84 0.04; Si(s) 2.77 1.13 -0.39"}, "run_times": ["a search for a fragment's poses with the learned potential PET-MAD (142 atoms): 2,178 s on 16 vCPUs (AMD EPYC).", "relaxations with a learned potential, and not DFT (142 atoms): 54 s on one shared H100.", "rev-vdW-DF2 relaxation of a slab, 5 runs (116 to 142 atoms): 125 to 2,450 s each on 16 vCPUs (AMD EPYC, Intel Xeon).", "rev-vdW-DF2 single point on a slab, with a search for lower electronic states, 4 runs (116 to 142 atoms): 76 to 375 s each on 16 vCPUs (AMD EPYC, Intel Xeon).", "r²SCAN+rVV10 single point on a slab, with a search for lower electronic states, 2 runs (116 to 142 atoms): 231 to 307 s each on 16 vCPUs (AMD EPYC).", "optB88-vdW single point on a slab, with a search for lower electronic states, 2 runs (116 to 142 atoms): 67 to 280 s each on 16 vCPUs (AMD EPYC, Intel Xeon).", "RPBE single point on a slab, with a search for lower electronic states, 2 runs (116 to 142 atoms): 66 to 124 s each on 16 vCPUs (AMD EPYC, Intel Xeon).", "rev-vdW-DF2 force constants of an adsorbate by finite differences in the DFT code, 5 runs (142 atoms): 1,536 to 2,214 s each on 16 vCPUs (Intel Xeon)."]}